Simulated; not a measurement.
{"formula": "LaPd9Sn2", "space_group": "P4/mmm", "property": "electric field gradients and quadrupole couplings", "method": {"name": "r²SCAN", "program": "our DFT code", "known_error": "In our tests on 74 crystals, 83 quadrupole couplings of various elements lay typically 10% from the measured ones, and within 25% four times in five, though small ones can be far off."}, "notes": ["The gradients are for atoms at rest. Vzz is the tensor's principal value of largest size. A coupling is the size of eQVzz/h, for the isotope's tabulated quadrupole moment Q (Stone, IAEA, INDC(NDS)-0833, 2021). A site's number counts its element's sites in the structure's order.", "Spin–orbit coupling is left out, which can move the gradients at and beside Sn. In our tests it moved some heavy elements' by next to nothing, and Bi's in Bi₂Se₃ by over half."], "caution": "Some of these results are doubtful; see the notes after them.", "structure": {"cell": {"a": 4.097, "c": 12.068}, "sites": [["La", "1a", 0, 0, 0], ["Pd", "1c", 0.5, 0.5, 0], ["Pd", "2e", 0, 0.5, 0.5], ["Pd", "2h", 0.5, 0.5, 0.3401], ["Pd", "4i", 0, 0.5, 0.1805], ["Sn", "2g", 0, 0, 0.339]], "relaxed_in": "r²SCAN", "starting_structure": "a calculated one from the Alexandria database"}, "values": {"sites": {"La": {"Vzz_1e21_V_per_m2": -1.02, "asymmetry": 0.0, "Vzz_axis": "along c", "isotope": "139La", "quadrupole_coupling_size_MHz": 5.07, "highest_NQR_line_MHz": 1.09}, "Pd1": {"Vzz_1e21_V_per_m2": -15.0, "asymmetry": 0.0, "isotope": "105Pd", "quadrupole_coupling_size_MHz": 240, "highest_NQR_line_MHz": 72.0}, "Pd2": {"Vzz_1e21_V_per_m2": -8.54, "asymmetry": 0.29, "isotope": "105Pd", "quadrupole_coupling_size_MHz": 136, "highest_NQR_line_MHz": 40.2}, "Pd3": {"Vzz_1e21_V_per_m2": -8.02, "asymmetry": 0.0, "isotope": "105Pd", "quadrupole_coupling_size_MHz": 128, "highest_NQR_line_MHz": 38.4}, "Pd4": {"Vzz_1e21_V_per_m2": -9.7, "asymmetry": 0.28, "isotope": "105Pd", "quadrupole_coupling_size_MHz": 155, "highest_NQR_line_MHz": 45.7}, "Sn": {"Vzz_1e21_V_per_m2": -2.02, "asymmetry": 0.0}}}, "ground_state": {"method": "r²SCAN", "program": "our DFT code", "energy_above_hull_meV_per_atom": 20, "magnetic_order": "none"}, "notes_on_the_results": {"notes": ["The gradient at Pd1, Pd2, Pd3 and Pd4 is what is left of large parts that cancel. In our repeats of gradients over 0.3 × 10²¹ V/m² that passed our other checks, our DFT code's and VASP's sizes differed by over a quarter at 3 of 36 sites of Pd and 12 of 55 of Pt.", "At Pd1, Pd2, Pd3, Pd4 and Sn, a coarser mesh of k-points may change the gradient by up to a quarter, or by 0.04 × 10²¹ V/m² where it is small."]}, "run_times": {"this_property": ["Our DFT code, r²SCAN single point with electric field gradients (12 atoms, 968 k-points): 15 s on 16 vCPUs (AMD EPYC).", "Our DFT code, r²SCAN single point with electric field gradients (12 atoms, 432 k-points): 24 s on 4 vCPUs (AMD EPYC).", "Together these used 5.6 vCPU-minutes."]}}